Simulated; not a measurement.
{"formula": "AgCoPO4", "space_group": "I-4", "property": "band gap and magnetic moments under pressure", "method": {"name": "r²SCAN+U (U = 2.3 eV on Co), from cells of slightly less and more volume with the shape and atoms relaxed, at 0 K", "program": "dft", "known_error": "In our tests of r²SCAN on nine mostly stiff crystals without moments, the gap's dE/d ln V was on average 1.0 eV from the measured one and its dE/dP 7 meV per GPa, though a soft crystal's error per GPa can be many times that, and those tests say nothing of a magnet's slopes."}, "notes": ["The remaining notes are on the crystal's structure and ground state.", "In our tests on oxides, the gap in r²SCAN with a U missed measured ones by 0.5 eV on average, and was about as often too wide as too narrow.", "r²SCAN+U can choose the wrong magnetic order, or give one to a crystal that really has none."], "caution": "Some of these results are doubtful; see the notes after them.", "structure": {"cell": {"a": 5.193, "c": 7.44}, "sites": [["Ag", "2a", 0, 0, 0], ["Co", "2b", 0, 0, 0.5], ["P", "2c", 0, 0.5, 0.25], ["O", "8g", 0.1382, 0.2962, 0.3661]], "relaxed_in": "r²SCAN+U (U = 2.3 eV on Co)", "starting_structure": "a calculated one from the Alexandria database"}, "values": {"gap_slope_with_pressure_meV_per_GPa": 6.1, "gap_slope_with_log_volume_eV": -0.47, "least_direct_gap_slope_with_log_volume_eV": 0.83, "log_moment_slope_with_log_volume": 0.03, "hydrostatic_bulk_modulus_GPa": 77.4}, "ground_state": {"method": "r²SCAN+U", "program": "dft", "energy_above_hull_meV_per_atom": 23, "band_gap_eV": 2.32, "magnetic_order": "antiferromagnetic"}, "notes_on_the_results": {"notes": ["With 2% less and more volume (steps of 0.02 in ln V), and the shape and atoms relaxed, in the same magnetic order, the pressure changes by +1.60 and −1.50 GPa, which is a bulk modulus of 77.4 GPa. Each 1% of volume changes a by 0.15% and c by 0.71%.", "The r²SCAN+U gap changes by +9 meV when squeezed and by −10 meV when stretched, so dE/d ln V is −0.47 eV and dE/dP is 6.1 meV per GPa.", "The least direct gap changes by −17 meV when squeezed and by +16 meV when stretched, so its dE/d ln V is 0.83 eV and its dE/dP is −10.7 meV per GPa.", "The integral of the spin density's size, which is 0.43 μB per atom, changes by −0.06% when squeezed and by +0.06% when stretched, so d ln m/d ln V is 0.03.", "A slope of under 1 eV in the volume is within the method's error, so even its sign is unsure.", "The remaining notes are on the crystal's structure and ground state.", "The crystal lies 23 meV per atom above another structure of this formula, a measured one (COD 1007137) in space group P-1."]}, "run_times": {"this_property": ["r²SCAN+U relaxation in a fixed cell, 7 runs (14 atoms, 200 k-points, spin-polarised): from 19 s (1 step) to 56 s (4 steps) on 16 vCPUs (Intel Xeon), summing to 4.0 min.", "r²SCAN+U single point with band energies, 3 runs (14 atoms, 200 k-points, bands at 33 k-points, spin-polarised): 18 to 37 s each on 16 vCPUs (Intel Xeon), summing to 75 s.", "Together these used 85 vCPU-minutes."]}}